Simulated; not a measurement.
{"formula": "U2Co21B6", "space_group": "Fm-3m", "property": "dilute substitutional solute", "of": {"solute": "Cu"}, "method": {"name": "r²SCAN supercell, relaxed in a fixed cell and corrected for its strain", "program": "dft", "known_error": "In pure non-magnetic metals, plain r²SCAN missed 22 measured heats of solution by 0.13 eV on average and up to 0.5, 32 changes of volume by 0.6 Å³ and up to 3.8, with transition metals' the worst, and 18 bindings with a vacancy by 0.07 eV and up to 0.2, and all three heats at saturation were 0.3 to 0.7 eV too high; no compound was checked; no magnet was checked in this functional."}, "notes": ["One atom of Cu took the place of one of Co or U or B in a ferrimagnetic supercell of 116 atoms that repeats every 10.6 Å, and the atoms were relaxed in the fixed cell. Each of five unlike sites was calculated.", "An element's sites are numbered in the order in which the structure lists them.", "The values leave out spin–orbit coupling.", "The remaining notes are on the crystal's structure and ground state.", "r²SCAN puts the magnetic metals Cr, Fe and Co too low in energy beside many of their compounds, so one that has been made can seem unstable, most of all where that element is among its competing phases.", "A partly filled 5f shell has several states in r²SCAN, and a calculation can end in one that is up to 0.1 eV per atom above the lowest, with another gap and another ranking of the magnetic orders. In our tests, r²SCAN's volumes for metals with moments on uranium ran from 4% too small to 7% too large.", "DFT can miss strong correlation in the 5f bands of uranium, so the real states at the Fermi level may be quite different.", "r²SCAN can give a metal moments that are too large, or that the real one lacks, and can choose the wrong order."], "caution": "The crystal's structure or ground state is in some doubt; see the notes after the results.", "structure": {"cell": {"a": 10.554}, "sites": [["U", "8c", 0.25, 0.25, 0.25], ["Co", "4a", 0, 0, 0], ["Co", "32f", 0.3829, 0.3829, 0.3829], ["Co", "48h", 0, 0.1697, 0.1697], ["B", "24e", 0.2737, 0, 0]], "relaxed_in": "r²SCAN", "starting_structure": "a measured one from the Crystallography Open Database"}, "values": {"replaces": "Co", "site": ["Co", "4a", 0, 0, 0], "heat_of_solution_from_its_element_eV": 0.06, "chemical_potential_of_the_replaced_atom_for_that_heat_from_its_element_eV": 0.0, "heat_of_solution_at_saturation_eV": 0.06, "change_of_volume_Å3_per_solute_atom": 0.5}, "ground_state": {"method": "r²SCAN", "program": "dft", "energy_above_hull_meV_per_atom": 6, "magnetic_order": "ferrimagnetic"}, "notes_on_the_results": {"notes": ["Its heat of solution on Co1 is 0.06 eV, counted from fcc Cu (space group Fm-3m). That is for the growth of the host that favours the solute most, with a chemical potential, counted from the element at 0 K, of 0.00 eV for Co, in equilibrium with elemental Co. The heat would be 0.40 eV on Co3, 0.67 eV on Co2, 1.12 eV on U and 2.35 eV on B, in the growth that favours each. None of the compounds of Cu that were calculated would form first in that growth, so the heat at saturation is the same. The higher the heat at saturation, the less dissolves.", "With the Cu on Co1, relaxing moves the nearest atoms: 12 Co by 0.01 Å outwards; 6 B by under 0.01 Å. The Cu stays on the site, and as nearest neighbours has 12 Co at 2.54 Å and 6 B at 2.89 Å. By the cell's stress and the host's bulk modulus, each atom of Cu would swell the crystal by 0.5 Å³, or 5% of a mean atom's volume. The Cu has next to no moment. It changes the crystal's net moment by −1.94 μB.", "On Co3 the Cu would change the volume by +1.0 Å³, has next to no moment, and has 2 B at 2.13 Å and 6 Co at 2.48 to 2.54 Å. On Co2 it would change the volume by +1.3 Å³, has next to no moment, and has 3 B at 2.12 Å, 9 Co at 2.43 to 2.66 Å and 1 U at 2.70 Å. On U it would change the volume by −3.5 Å³, has a moment of 0.20 μB along the host's, and has 16 Co at 2.40 to 2.84 Å. On B it would change the volume by +11.1 Å³, has a moment of 0.16 μB along the host's, and has 9 Co at 2.25 to 2.70 Å.", "No site between the atoms was calculated. Each cell was relaxed again after the Cu had been pushed 0.3 Å off its place, so that no symmetry could hold it. That gained no more than 0.02 eV. A lower form may still have been missed. Zero-point motion and the entropy of vibrations are left out.", "The remaining notes are on the crystal's structure and ground state.", "The ground state's moments on uranium are the spins alone, without the orbital moments that spin–orbit coupling brings. The real moments on uranium, and their order, may be quite different, and in many such metals they vanish."]}, "run_times": {"this_property": ["Choice of a supercell, 2 runs: 2 s each on 16 vCPUs (AMD EPYC).", "r²SCAN single point, 18 runs (spin-polarised): from 58 s (29 atoms, 8×8×8 k-mesh) to 30 min (116 atoms, 128 k-points) on 16 vCPUs, summing to 2.3 h.", "r²SCAN relaxation in a fixed cell, 15 runs (116 atoms, 3×3×3 k-mesh, spin-polarised): from 82 s (4 steps) to 24 min (5 steps) on 16 vCPUs, summing to 2.5 h.", "Together these used 76 vCPU-hours.", "Its runs, timed or not, include those on the perfect crystal, but not any shared ones behind its elements' energies and its competing phases."]}}